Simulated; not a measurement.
{"formula": "Y4PNS2", "space_group": "P2/m", "property": "electric field gradients and quadrupole couplings", "method": {"name": "r²SCAN", "program": "dft", "known_error": "In our tests on 74 crystals, 83 quadrupole couplings of various elements lay typically 10% from the measured ones, and within 25% four times in five, though small ones can be far off."}, "notes": ["The gradients are for atoms at rest. Vzz is the tensor's principal value of largest size. A coupling is the size of eQVzz/h, for the isotope's tabulated quadrupole moment Q (Stone, IAEA, INDC(NDS)-0833, 2021). A site's number counts its element's sites in the structure's order.", "At Y1, Y2, P, S1 and S2, a coarser mesh of k-points may change the gradient by up to a quarter, or by 0.04 × 10²¹ V/m² where it is small."], "caution": "Some of these results are doubtful; see the notes after them.", "structure": {"cell": {"a": 6.621, "b": 3.8, "c": 6.721, "beta": 109.02}, "sites": [["Y", "2m", 0.278, 0, 0.7823], ["Y", "2n", 0.2639, 0.5, 0.2275], ["P", "1a", 0, 0, 0], ["N", "1e", 0.5, 0.5, 0], ["S", "1f", 0, 0.5, 0.5], ["S", "1g", 0.5, 0, 0.5]], "relaxed_in": "r²SCAN", "starting_structure": "a calculated one from the Alexandria database"}, "values": {"sites": {"Y1": {"Vzz_1e21_V_per_m2": -3.07, "asymmetry": 0.05}, "Y2": {"Vzz_1e21_V_per_m2": 2.8, "asymmetry": 0.53}, "P": {"Vzz_1e21_V_per_m2": -0.48, "asymmetry": 0.81}, "N": {"Vzz_1e21_V_per_m2": -0.66, "asymmetry": 0.08, "Vzz_axis": "at 25° to its shortest bond (to Y)", "isotope": "14N", "quadrupole_coupling_size_MHz": 0.324, "highest_NQR_line_MHz": 0.249}, "S1": {"Vzz_1e21_V_per_m2": 1.47, "asymmetry": 0.42, "isotope": "33S", "quadrupole_coupling_size_MHz": 2.47, "highest_NQR_line_MHz": 1.27}, "S2": {"Vzz_1e21_V_per_m2": -1.37, "asymmetry": 0.63, "isotope": "33S", "quadrupole_coupling_size_MHz": 2.3, "highest_NQR_line_MHz": 1.22}}}, "ground_state": {"method": "r²SCAN", "program": "dft", "energy_above_hull_meV_per_atom": 80, "magnetic_order": "none"}, "notes_on_the_results": {"notes": ["By Löwdin's projections, N's p orbital along the axis of Vzz holds 1.43 electrons, and the two across it 1.41 each on average. These counts move charge from anions to cations, so they compare only between sites with like neighbours, and to about 0.03 electron. In our tests an imbalance of under 0.2 electron followed the gradient poorly.", "Where the asymmetry is near 1, Vzz's sign and axis say little."]}, "run_times": {"this_property": ["r²SCAN single point with electric field gradients, 2 runs (8 atoms): 12 s (1,170 k-points) and 46 s (2,376 k-points) on 16 vCPUs.", "r²SCAN single point (8 atoms, 560 k-points): 19 s on 16 vCPUs (Intel Xeon).", "Together these used 21 vCPU-minutes."]}}